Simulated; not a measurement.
{"formula": "BeO", "space_group": "P6_3mc", "property": "relaxed structure and ground state", "method": {"name": "AM05", "program": "VASP 6.6.1", "in_general": "The crystal is relaxed with density functional theory in VASP, a plane-wave PAW code, using AM05, a GGA functional, with spin. DFT starts from a learned potential's guess (PET-MAD or PET-OMat) where that lies near the starting structure, and from the starting structure too where the guess goes far. A few collinear magnetic orders are tried wherever a moment survives, and the relaxation keeps the starting symmetry unless such an order lowers it. All this is at 0 K, for perfectly ordered crystals, without zero-point energy, spin–orbit coupling, a Hubbard U or long-range dispersion forces. VASP gives the energies, forces and stresses, and our own optimiser moves the atoms and the cell, with the stress corrected for the finite cutoff."}, "values": {"volume_Å3_per_atom": 6.91, "density_g_per_cm3": 3.01, "band_gap_eV": 7.55, "least_direct_gap_eV": 7.55, "magnetic_order": "none"}, "structure": {"cell": {"a": 2.699, "c": 4.381}, "sites": [["Be", "2b", "1/3", "2/3", 0], ["O", "2b", "1/3", "2/3", 0.3778]], "relaxed_in": "AM05", "starting_structure": "a measured one from the Crystallography Open Database", "before_relaxation": {"space_group": "P6_3mc", "cell": {"a": 2.698, "c": 4.38}, "sites": [["Be", "2b", "1/3", "2/3", 0], ["O", "2b", "1/3", "2/3", 0.378]]}}, "measured": ["Measured at an unlisted temperature: a = 2.698 Å and c = 4.380 Å (Wyckoff, Crystal Structures, volume 1, 1963; COD 9008861). The relaxed volume is 0.1% larger. In the measured cell, the relaxed fractional coordinates put every atom within 0.01 Å of its measured place."], "notes_on_the_results": {"notes": ["Relaxed BeO: space group P6_3mc, 4 atoms in the primitive cell, 6.91 Å³ per atom, 3.01 g/cm³", "Neighbours: Be has 4 O (3 at 1.65 and 1 at 1.66 Å) [BeO₄ tetrahedron]. O has 4 Be (3 at 1.65 and 1 at 1.66 Å). The shortest Be–Be distance is 2.69 Å.", "Elemental O couldn't be calculated in AM05, so there is no formation energy.", "Magnetism: no moments survive from a start with parallel spins.", "Band gap (AM05): 7.55 eV, direct, at Γ."]}, "run_times": {"this_calculation": ["VASP, AM05 single point, 2 runs (4 atoms): 6 s (847 k-points) and 11 s (245 k-points, spin-polarised, light settings) on 16 vCPUs (AMD EPYC).", "The learned potential PET-OMat, finite-difference Hessian to precondition DFT's relaxation (4 atoms): 9 s on 4 vCPUs (AMD EPYC).", "VASP, AM05 relaxation (4 atoms, 245 k-points, 3 steps): 13 s on 16 vCPUs (AMD EPYC).", "VASP, AM05 single point with band energies (4 atoms, 486 k-points, bands at 177 k-points): 10 s on 16 vCPUs (AMD EPYC).", "Together these used 11 vCPU-minutes."]}}